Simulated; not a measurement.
{"material": "Fm-3m Pt(111) on Fm-3m Ni(111)", "family": "joints between two conductors", "design": {"substrate": "Ni", "film": "Pt", "fit": 1}, "method": "One abrupt interface between two stoichiometric slabs in vacuum, at 0 K, with the film strained to the substrate. Indices are on the axes of each space group's standard setting. Each crystal was relaxed beforehand in r²SCAN+rVV10 in VASP. The learned potential PET-MAD ranked its faces and endings, and with D3 chose the arrangement, and but for magnetic metals and some other magnets set the film's thinning and inner displacements and each slab's far face, which DFT holds as they are. r²SCAN+rVV10 in our DFT code (PAW, 480 eV, dipole correction) relaxed up to 6 Å on each side of the interface, and the same atoms of each slab alone, for up to three pairs of endings. The values are those of the pair with the highest work of separation less the cost of its two cuts, which is the potential's less what the bare slabs gain in DFT.", "check_against_measurements": {"summary": "The works were compared with published values for 30 pairs. The 6 pairs of solid elements, whose values rest on estimated surface energies, were 0.27 J/m² off (root mean square), but the 24 of a metal on a carbide, nitride or boride, mostly measured as liquid drops and then raised by 28% (the median by which the solid metals' calculated surface energies exceed their liquids' measured surface tensions), were 1.3 J/m² too high on average, and their differences hardly beat predicting none (1.15 against 1.26 J/m²). The work functions of 41 faces, nearly all of elements, were 0.31 eV off, and 0.11 eV too low on average. Works between other compounds, and the distance, are unchecked. About a fifth of the library was added after this comparison: most of its magnets, ordered alloys and semimetals, every crystal of over 24 atoms, and those with Pr, Nd or a noble gas.", "properties": {"work of separation": {"bar": "missed, with an error in a change of 1.18 J/m², against a bar of 0.45 and 1.44 for predicting no change", "least_change_taken_as_resolved": "1.45 J/m²"}, "contact potential": {"bar": "missed, with an error in a change of 0.41 eV, against a bar of 0.30 and 0.82 for predicting no change", "least_change_taken_as_resolved": "0.45 eV"}}}, "warnings": ["Nothing tests how far the two crystals would react in time, or whether this interface could be grown. Other faces, endings or oxygen contents can give very different values."], "substrate": {"formula": "Ni", "space_group": "Fm-3m", "lattice_lengths_A": [3.469, 3.469, 3.469], "face": "(111)", "cells_in_the_ending": 1, "outer_planes_before_relaxing": "Ni, Ni at 2.0 Å", "bare_work_function_eV": 4.98}, "film": {"formula": "Pt", "space_group": "Fm-3m", "lattice_lengths_A": [3.935, 3.935, 3.935], "face": "(111)", "cells_in_the_ending": 1, "outer_planes_before_relaxing": "Pt, Pt at 2.3 Å", "note": "The lattice lengths are the unstrained crystal's, and the bare levels the strained film's.", "bare_work_function_eV": 5.79}, "fit": "3 cells of Pt(111) on 4 of Ni(111), with [11-2] along [10-1], in 20.8 Å² and 42 atoms; the film is strained by +1.8% and +1.8% in the plane and −2.2% along its normal", "values": {"work_of_separation_J_per_m2": 4.41, "shortest_distance_across_A": 2.39, "contact_potential_eV": 0.81}, "standard_errors": {}, "definitions": {"work_of_separation_J_per_m2": "The energy to part the interface into two relaxed slabs, with the film still strained.", "shortest_distance_across_A": "The shortest distance between an atom of the substrate and one of the film.", "contact_potential_eV": "The film's work function less the substrate's, on the bare faces that join."}, "search": ["the learned potential PET-MAD, with D3's dispersion, relaxed 32 placings, and has a work of separation of 4.53 J/m² for this one", "in the search, ferromagnetic Ni kept its bulk's structure throughout"], "other_endings": [], "bonding": "shortest distance across 2.39 Å (Pt–Ni, the film's atom first); contacts within 1.17 times their covalent radii and 0.7 Å of both atoms' shortest: Pt–Ni 33.6 per nm² at 2.39–2.58 Å", "structure": {"cell_A": [[4.906, 0.0, 0.0], [-2.453, 4.249, 0.0], [0.0, 0.0, 38.4]], "symbols": "Ni Ni Ni Ni Ni Ni Ni Ni Ni Ni Ni Ni Ni Ni Ni Ni Ni Ni Ni Ni Ni Ni Ni Ni Pt Pt Pt Pt Pt Pt Pt Pt Pt Pt Pt Pt Pt Pt Pt Pt Pt Pt", "substrate_atoms": 24, "positions_from_the_learned_potential_A": [[1.23, 0.71, 7.53], [0.0, 1.42, 9.53], [0.0, 0.0, 11.53], [1.23, 0.71, 13.54], [-0.0, 1.42, 15.54], [0.0, 0.0, 17.54], [-0.0, 2.83, 7.53], [-1.23, 3.54, 9.53], [-1.23, 2.12, 11.53], [-0.0, 2.83, 13.54], [-1.23, 3.54, 15.54], [-1.23, 2.12, 17.54], [3.68, 0.71, 7.53], [2.45, 1.42, 9.53], [2.45, -0.0, 11.53], [3.68, 0.71, 13.54], [2.45, 1.42, 15.54], [2.45, -0.0, 17.54], [2.45, 2.83, 7.53], [1.23, 3.54, 9.53], [1.23, 2.12, 11.53], [2.45, 2.83, 13.54], [1.23, 3.54, 15.54], [1.23, 2.12, 17.54], [-0.42, 3.53, 30.87], [0.4, 2.11, 28.63], [1.22, 0.69, 26.44], [-0.42, 3.53, 24.24], [0.42, 2.12, 22.02], [1.22, 3.54, 19.72], [4.49, 0.7, 30.87], [2.85, 3.53, 28.63], [3.67, 2.11, 26.44], [4.49, 0.7, 24.24], [2.84, 3.56, 22.02], [1.21, 0.71, 19.71], [2.04, 2.11, 30.87], [2.85, 0.7, 28.63], [1.22, 3.53, 26.44], [2.03, 2.11, 24.23], [2.84, 0.69, 22.02], [3.67, 2.13, 19.88]], "relaxed_positions_A": [[1.23, 0.71, 7.53], [0.0, 1.42, 9.53], [0.0, 0.0, 11.53], [1.22, 0.71, 13.53], [0.01, 1.41, 15.53], [-0.01, 0.01, 17.57], [0.0, 2.83, 7.53], [-1.23, 3.54, 9.53], [-1.23, 2.12, 11.53], [-0.0, 2.84, 13.55], [-1.24, 3.56, 15.53], [-1.23, 2.13, 17.43], [3.68, 0.71, 7.53], [2.45, 1.42, 9.53], [2.45, 0.0, 11.53], [3.67, 0.71, 13.55], [2.44, 1.41, 15.53], [2.45, -0.01, 17.57], [2.45, 2.83, 7.53], [1.23, 3.54, 9.53], [1.23, 2.12, 11.53], [2.45, 2.84, 13.54], [1.22, 3.54, 15.57], [1.23, 2.13, 17.57], [-0.42, 3.53, 30.88], [0.39, 2.11, 28.64], [1.21, 0.69, 26.45], [-0.42, 3.53, 24.24], [0.41, 2.12, 22.01], [1.22, 3.54, 19.73], [4.48, 0.7, 30.88], [2.85, 3.53, 28.64], [3.66, 2.11, 26.45], [4.48, 0.7, 24.23], [2.85, 3.55, 22.01], [1.22, 0.71, 19.72], [2.03, 2.11, 30.88], [2.85, 0.69, 28.64], [1.21, 3.52, 26.45], [2.03, 2.11, 24.23], [2.84, 0.69, 22.01], [3.67, 2.13, 19.82]], "largest_force_eV_per_A": 0.035}, "run_times": ["structure search with the learned potential PET-MAD and D3 (42 atoms): 62 s on 16 vCPUs (AMD EPYC).", "r²SCAN+rVV10 relaxation of a slab in our DFT code, 3 runs (18 to 42 atoms): 23 to 563 s each on 16 vCPUs (AMD EPYC, Intel Xeon).", "r²SCAN+rVV10 single point of a slab in our DFT code, 3 runs (18 to 42 atoms): 18 to 763 s each on 16 vCPUs (AMD EPYC, Intel Xeon)."]}